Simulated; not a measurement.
{"formula": "Sc3Mg4Au4", "space_group": "Immm", "property": "Bader charges", "method": {"name": "r²SCAN, with Bader's analysis of the density", "program": "our DFT code", "known_error": "In our tests on over 100 crystals, our DFT code's and VASP's mean charges of an element differed by 0.01 e in the median, and by about 0.3 e at most, in perchlorates, where our DFT code's match a calculation with all the electrons."}, "notes": ["Sites are numbered by element in the order of the structure's list, and are given only where an element's atoms differ by 0.05 e or more.", "A Bader charge is not an oxidation state: in a salt it's usually smaller, and in an alloy it also counts how the atoms share the space.", "Our own script averages the atoms' charges, and gives any maximum of the density on a bond between two like atoms of a non-metal or metalloid to those atoms.", "Electrons between the atoms, as in an electride, count as an atom's unless the density has a maximum there.", "The values leave out spin–orbit coupling."], "values": {"mean_charges_e": {"Sc": 1.58, "Mg": 1.46, "Au": -2.65}, "charges_of_unlike_sites_e": {"Sc1": 1.53, "Sc2": 1.61, "Au1": -2.42, "Au2": -2.87}, "mean_basin_volumes_Å3": {"Sc": 12.4, "Mg": 7.5, "Au": 38.9}}, "structure": {"cell": {"a": 3.461, "b": 8.064, "c": 15.974}, "sites": [["Sc", "2a", 0, 0, 0], ["Sc", "4j", 0.5, 0, 0.3984], ["Mg", "8l", 0, 0.3128, 0.3339], ["Au", "4h", 0, 0.2064, 0.5], ["Au", "4i", 0, 0, 0.2584]], "relaxed_in": "r²SCAN", "starting_structure": "a calculated one from the Alexandria database"}, "ground_state": {"method": "r²SCAN", "program": "our DFT code", "energy_above_hull_meV_per_atom": 53, "magnetic_order": "none"}, "run_times": {"this_property": ["Our DFT code, r²SCAN single point with Bader charges (11 atoms, 480 k-points): 14 s on 16 vCPUs (AMD EPYC)."]}}